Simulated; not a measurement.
{"property": "binding of a point defect to a dislocation", "host": "AlSb", "host_structure": "zinc-blende", "dislocation": "30° Shockley partial", "burgers_vector": "1/6⟨112⟩, 2.52 Å long", "line": "⟨110⟩", "glide_plane": "{111}", "core": "Al core", "form": "glide set, with its core atoms paired along the line", "defect": "C in place of Sb", "series": ["Substitutes for Sb, and its vacancy, at the 30° Shockley partial (Al core) in AlSb, by defect", "C in place of Sb at the dislocations of AlSb, by dislocation"], "definition": "The defect's energy in the perfect crystal less that at its best place found at the core, each over the same cell without it, so that a positive value means attraction. The defect is defined by the atoms added and removed, and may take any shape. The main value has the Fermi level at the middle of each method's own gap, and on each side the charge that HSE06 makes stable there, among those found. The cores' own bands keep their filling.", "cell": "A periodic cell of 576 atoms, 17.5 Å long along the line, has two straight dislocations of opposite sign, joined by a ribbon of intrinsic stacking fault. Each lies 21 Å from the nearest other, and the cell was strained to cancel its mean stress, except along the line. The two cores are chemically unlike, and can carry opposite charges, which shifts each one's electrostatic potential. One dislocation takes the defect.", "method": "Plane-wave PAW DFT in our DFT code, at 0 K, with no vibrations or spin–orbit coupling. Every run has a cutoff of 330 eV (the middle of its fade, and below the program's default for many elements), with our DFT code's larger frozen core for Sb, and Gaussian smearing of 0.01 eV. r²SCAN relaxed the structures, at its own lattice. The values in HSE06 and a dielectric-dependent r²SCAN hybrid (9.7% exact exchange, which is 1/ε∞ in r²SCAN) are single points on those. Each supercell's energy follows our DFT code's search for lower electronic states, magnetic ones included. The reference is a perfect supercell of 576 atoms with the same length along the line. Forces are under 0.02 eV/Å, at the k-point (¼, ¼, ¼). Charged cells have Kumagai and Oba's correction, with r²SCAN's static permittivity (a mean of 11.6), and the two cells are aligned by the potential at the atoms farthest from the cores. A charge counts only where our own test finds its carriers bound to the defect, and not spread through the cell or along a core. A carrier that only a hybrid's own relaxation would trap is missed.", "search": "At the core the learned potential PET-MAD made 68 relaxations, from unlike sites and from random leaps. At each charge of the main search another learned potential relaxed 48 starts. DFT relaxed 18 structures: the lowest of those and some sites picked for their strain or bonding, and at other charges its own lowest and some with a bond opened. The perfect crystal was searched likewise, with 4 in DFT.", "known_errors": "This kind of calculation missed its small check against measurements. In Si, r²SCAN binds neutral O 44% and neutral B 90% more strongly than measured, and neutral Au 53% more weakly, though measurements average over sites. A weaker check of sites, mostly against images of nitride alloys, passed with 9 of 10: in eight cases in GaN, AlN and diamond (four from one experiment) r²SCAN puts the solute on the observed side of the core, as its size alone would, and in GaN it picks the dislocation that gathers more Al, but not the one that gathers more Mg. Binding energies in other hosts, and the charge levels, are unchecked. In 15 repeats, a cell with 1.8 times the atoms changed r²SCAN's binding by 0.025 eV (3%) on average, and by up to 0.08 eV (20%) for a charged dopant in GaAs. In 5, a longer line changed it by 0.016 eV (1%) on average. In 29 random cases, two searches from different seeds, one twice as wide and neither with exchanges of atoms, gave main values within 0.05 eV in 25. For a vacancy and an interstitial in SiC they differed by 0.6 and 0.7 eV (19 and 66%). In 6 cases the energy at some charge differed by over 0.1 eV, so the other charges and the levels are less sure. On 67 bindings in 14 semiconductors, r²SCAN in VASP differed by 0.024 eV (2%) on average, and at most by 0.18 eV (43%), for Cu in InP. That leaves out five in which VASP ended in another spin state, and those in which it gave no value. In 58 tests of r²SCAN, PBEsol and RPBE on small cells, these settings gave forces within 0.5% of those at 600 eV with the default cores.", "doubts": ["A charged defect's binding here includes the electrostatic potential of a charged line, which depends on the distance to the other core, and in a real crystal on its screening."], "charge": {"at_the_core": -1, "in_the_perfect_crystal": -1}, "binding_energy_eV": {"r²SCAN": 0.31, "HSE06": 0.32, "dielectric-dependent r²SCAN hybrid": 0.32}, "agreement": "All find attraction. They span 0.01 eV, or 3% of their mean size.", "by_charge": {"+3": {"r²SCAN at the core": "leaves holes in a band", "r²SCAN in the perfect crystal": "not calculated"}, "+2": {"r²SCAN at the core": "leaves holes in a band", "r²SCAN in the perfect crystal": "not calculated"}, "+1": {"r²SCAN at the core": "4 Al at 1.96–2.06 Å, 0.0 μB", "r²SCAN in the perfect crystal": "leaves holes in a band"}, "0": {"r²SCAN at the core": "4 Al at 2.00–2.04 Å, 1.0 μB", "r²SCAN in the perfect crystal": "leaves holes in a band"}, "−1": {"r²SCAN at the core": "4 Al at 2.02–2.03 Å, 0.0 μB", "r²SCAN in the perfect crystal": "4 Al at 2.04–2.05 Å, 0.0 μB", "binding_eV": {"r²SCAN": 0.31, "HSE06": 0.32}}}, "charge_levels": {"about": "Transitions between the charges that count, in eV above the perfect crystal's valence edge, so with no shallow, hydrogen-like ones. HSE06 has only the charges that r²SCAN makes stable, or nearly so, in or near its gap, at the core or in the crystal. The core's are given only within the window in which the clean core stays neutral, as judged by the clean array's bands and by opening a bond to trap two carriers.", "r²SCAN": {"crystal's_gap": 1.52, "in_the_perfect_crystal": "none found", "window": [0.14, 1.0], "at_the_core": {"+1/−1": 0.5}, "binding_eV_with_the_Fermi_level_at_the_window's_ends": [1.02, 0.31]}, "HSE06": {"crystal's_gap": 1.79, "in_the_perfect_crystal": "none found", "window": [0.28, 1.35], "at_the_core": {"+1/−1": 0.69}, "binding_eV_with_the_Fermi_level_at_the_window's_ends": [1.13, 0.32]}}, "by_place": {"about": "r²SCAN's binding at each unlike place that it relaxed, with the charge −1 there and in the perfect crystal. It leaves out 1 where the defect didn't hold that charge or the other dislocation changed, which may be lower.", "columns": ["x from the core's middle (Å)", "y", "the clean site's volume (% over the crystal's)", "nearest atoms", "binding (eV)"], "rows": [[-1.2, 6.6, -2.4, "4 Al at 2.02–2.03 Å", 0.31], [0.1, 3.1, -0.2, "4 Al at 2.00–2.04 Å", 0.2], [-2.3, -0.6, -0.1, "4 Al at 2.02–2.04 Å", 0.06], [9.6, -11.4, 0.0, "4 Al at 2.04–2.05 Å", 0.0, "between the dislocations"], [2.4, -0.6, 0.7, "4 Al at 2.03–2.04 Å", -0.05], [2.3, -0.6, 9.5, "4 Al at 2.04–2.09 Å", -0.67], [-0.6, -4.1, 3.7, "4 Al at 2.03–2.11 Å", -0.74]]}, "structures_in_r²SCAN": {"about": "Of the main states. Atoms are given in Å from the guest, with z along the line, and at the core y normal to {111}. The crystal's nearest neighbours are 2.68 Å apart. A Löwdin charge depends on its basis, and suits only a comparison of the two places.", "clean_core": {"period_ang": 8.74, "in_8.74_ang_of_line": {"rings_of_3_4_5_or_7_atoms": {"5": 3}, "atoms_without_their_four_usual_neighbours": {"Al bonded to 1 Al and 3 Sb": 2}}, "shortest_and_longest_bonds_ang": {"Al–Sb": [2.63, 2.77], "Al–Al": [2.62, 2.62]}, "least_and_greatest_bond_angle_deg": [86, 129]}, "at_the_core": {"ang_from_the_core's_middle": 6.7, "side": "the extra half-plane's (compressed)", "clean_site's_Voronoi_volume_percent_over_the_crystal's": -2.4, "clean_site's_neighbours": {"Al": 4}, "electron's_potential_energy_at_the_clean_site_over_the_far_atoms'_eV": 0.18, "nearest_atoms": "4 Al at 2.02–2.03 Å", "ang_off_its_site": 0.03, "host_atoms_that_moved_over_0.3_bonds": 0, "Lowdin_charge_e": -1.03, "moment_added_to_the_cell_muB": 0.0, "charge_correction_eV": 0.05, "atoms": ["C 0.00 0.00 0.00", "Al -0.96 0.63 -1.66", "Al 0.04 -2.02 0.02", "Al 1.93 0.63 -0.08", "Al -0.94 0.63 1.69", "Sb -3.58 -0.10 -1.98", "Sb -1.23 3.33 -2.09", "Sb 2.45 3.32 -0.09", "Sb 3.64 -0.03 1.94", "Sb 1.17 -3.38 -2.08", "Sb -1.22 3.32 2.14", "Sb 1.21 -3.40 2.04", "Sb -0.01 -0.04 4.20", "Sb -0.01 -0.04 -4.21", "Sb -3.57 -0.10 2.24", "Sb -2.29 -3.55 0.18", "Sb 3.62 -0.02 -2.21"]}, "in_the_perfect_crystal": {"nearest_atoms": "4 Al at 2.04–2.05 Å", "ang_off_its_site": 0.0, "host_atoms_that_moved_over_0.3_bonds": 0, "Lowdin_charge_e": -1.01, "moment_added_to_the_cell_muB": 0.0, "charge_correction_eV": 0.05, "atoms": ["C 0.00 0.00 0.00", "Al 0.00 -2.04 0.00", "Al 1.92 0.68 0.00", "Al -0.96 0.68 1.67", "Al -0.96 0.68 -1.67", "Sb 1.20 -3.43 2.08", "Sb 3.63 0.01 2.08", "Sb 1.20 -3.43 -2.08", "Sb -1.21 3.40 2.11", "Sb -2.40 -3.43 0.00", "Sb -3.61 0.01 2.11", "Sb -3.61 0.01 -2.11", "Sb 3.63 0.01 -2.08", "Sb 2.43 3.41 0.00", "Sb -1.21 3.40 -2.11", "Sb -0.02 0.02 4.21", "Sb -0.02 0.02 -4.21"]}}, "run_times": ["r²SCAN relaxation of the host alone in the dipole's cell, with a search for lower electronic states, in our DFT code (576 atoms): 37 s on one H100.", "a search of a defect's sites and shapes, with the learned potential PET-MAD, 2 runs (576 atoms): 257 to 314 s each on 16 vCPUs (AMD EPYC).", "r²SCAN relaxation of the defect in the dipole's cell, with a search for lower electronic states, in our DFT code, 18 runs (576 atoms): 34 to 250 s each on one H100.", "relaxations with a learned potential, and not DFT, 8 runs (576 atoms): 5 to 13 s each on one shared H100.", "r²SCAN relaxation of the host after the guest has left, in the dipole's cell, with a search for lower electronic states, in our DFT code, 3 runs (576 atoms): 37 to 51 s each on one H100.", "HSE06 single point of the defect in the dipole's cell, with a search for lower electronic states, in our DFT code, 2 runs (576 atoms): 69 to 71 s each on one H100.", "HSE06 single point of the host alone in the dipole's cell, with a search for lower electronic states, in our DFT code (576 atoms): 66 s on one H100.", "r²SCAN relaxation of carriers that the clean core traps, in the dipole's cell, with a search for lower electronic states, in our DFT code, 2 runs (576 atoms): 34 to 206 s each on one H100.", "HSE06 single point of carriers that the clean core traps, in the dipole's cell, with a search for lower electronic states, in our DFT code (576 atoms): 61 s on one H100.", "dielectric-dependent r²SCAN hybrid single point of the defect in the dipole's cell, with a search for lower electronic states, in our DFT code (576 atoms): 92 s on one H100.", "dielectric-dependent r²SCAN hybrid single point of the host alone in the dipole's cell, with a search for lower electronic states, in our DFT code (576 atoms): 89 s on one H100.", "r²SCAN relaxation of the host alone in the perfect supercell, with a search for lower electronic states, in our DFT code (576 atoms): 31 s on one H100.", "r²SCAN relaxation of the defect in the perfect supercell, with a search for lower electronic states, in our DFT code, 4 runs (576 atoms): 34 to 42 s each on one H100.", "HSE06 single point of the defect in the perfect supercell, with a search for lower electronic states, in our DFT code (576 atoms): 71 s on one H100.", "HSE06 single point of the host alone in the perfect supercell, with a search for lower electronic states, in our DFT code (576 atoms): 67 s on one H100.", "dielectric-dependent r²SCAN hybrid single point of the defect in the perfect supercell, with a search for lower electronic states, in our DFT code (576 atoms): 94 s on one H100.", "dielectric-dependent r²SCAN hybrid single point of the host alone in the perfect supercell, with a search for lower electronic states, in our DFT code (576 atoms): 93 s on one H100."]}